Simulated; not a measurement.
{"material": "Im-3m Cr(110) on P2₁2₁2₁ As₂O₅(100)", "family": "metals on semiconductors and insulators", "design": {"substrate": "As2O5", "film": "Cr", "fit": 1}, "method": "One abrupt interface between two stoichiometric slabs in vacuum, at 0 K, with the film strained to the substrate. Indices are on the axes of each space group's standard setting. Each crystal was relaxed beforehand in r²SCAN+rVV10 in VASP. The learned potential PET-MAD ranked its faces and endings, and with D3 chose the arrangement, and but for magnetic metals and some other magnets set the film's thinning and inner displacements and each slab's far face, which DFT holds as they are. r²SCAN+rVV10 in our DFT code (PAW, 480 eV, dipole correction) relaxed up to 6 Å on each side of the interface, and the same atoms of each slab alone, for up to three pairs of endings. The values are those of the pair with the highest work of separation less the cost of its two cuts, which is the potential's less what the bare slabs gain in DFT. Band edges are those of the unstrained bulk crystals in HSE06, plus any spin–orbit shift from r²SCAN in VASP, lined up by the atoms' potentials in each slab's middle, and followed to the interface along any field there.", "check_against_measurements": {"summary": "The barriers were compared with published measurements on 249 pairs, whatever face was measured and with a pair's two barriers related by its measured gap, and were 0.45 eV off for electrons and 0.53 for holes (root mean square), with the largest misses on wide gaps. Their differences between two substrates under one metal beat predicting none, though for electrons only narrowly without the gaps of over 5 eV, but those between two metals on one substrate didn't: they were 0.44 eV off against 0.38, though 70% of those measured at 0.2 eV or more had the right sign. The works were compared with those of 62 pairs, mostly from liquid drops on ceramics or glass and then raised by 28% (the median by which the solid metals' calculated surface energies exceed their liquids' measured surface tensions), and were 0.76 J/m² too high on average, most of all on nitrides, SiC and diamond, and their differences were worse than predicting none (1.04 against 0.54 J/m²). The dipole is unchecked. Where two metals' barriers were calculated to differ by 0.65 eV or more, the measured difference was typically a third of that, so a ranking of metals is the calculation's, and may not hold in real contacts. The 25 electron barriers that were calculated at 0.6 eV or less, with 1.5 eV or more for holes, were 0.5 eV too low on average. About a fifth of the library was added after this comparison: most of its magnets, ordered alloys and semimetals, every crystal of over 24 atoms, and those with Pr, Nd or a noble gas. Eleven electron barriers with those metals, seven of them Cr's, were then 0.77 eV off, or 0.43 without Cr on BN, which was 2.2 eV too low. Three more were stopped unfinished.", "properties": {"electron barrier": {"bar": "missed, with an error in a change of substrate of 0.63 eV, against a bar of 0.40 and 1.31 for predicting no change", "least_change_taken_as_resolved": "0.65 eV"}, "hole barrier": {"bar": "missed, with an error in a change of substrate of 0.80 eV, against a bar of 0.40 and 1.71 for predicting no change", "least_change_taken_as_resolved": "0.8 eV"}}, "failed": {"a barrier's change between two metals on one substrate": "an error of 0.44 eV, against a bar of 0.40 and 0.38 for predicting no change", "work of separation": "an error in a change of 1.04 J/m², against a bar of 0.45 and 0.54 for predicting no change"}}, "known_limit": "Against measurements of liquid metals on crystals with a gap, this method's works of separation did worse than predicting no change. They are those of ideal, clean faces, and can be many times the measured ones, above all on diamond, SiC and nitrides.", "warnings": ["r²SCAN makes chromium's moments several times too large, and its real order is a spin-density wave, so these values needn't be real chromium's.", "Only those faces of As₂O₅ that have small cells were tried, so it may have one of lower energy.", "Chromium's calculated lattice constant is 2.3% over the measured one, so the strains aren't real chromium's.", "Nothing tests how far the two crystals would react in time, or whether this interface could be grown. Other faces, endings or oxygen contents can give very different values."], "caution": "Some of these results are doubtful; see the notes after them.", "substrate": {"formula": "As2O5", "space_group": "P2_12_12_1", "lattice_lengths_A": [4.635, 8.477, 8.655], "face": "(100)", "cells_in_the_ending": 1, "outer_planes_before_relaxing": "O, O₂ at 0.8 Å, As₂O at 1.2 Å, O at 1.4 Å (the cut goes through a plane of As₂O₃, and leaves it partly filled, with As₂O₂)", "on_the_relaxed_bare_face": "each element's outermost atom lies at a depth of 0.0 Å for O and 1.2 Å for As", "hse06_gap_eV": 3.79, "r2scan_rvv10_gap_without_spin_orbit_coupling_eV": 2.52, "spin_orbit_coupling_included": true, "bare_ionisation_energy_eV": 9.82, "bare_electron_affinity_eV": 6.03}, "film": {"formula": "Cr", "space_group": "Im-3m", "lattice_lengths_A": [2.951, 2.951, 2.951], "face": "(110)", "cells_in_the_ending": 1, "outer_planes_before_relaxing": "Cr₂, Cr₂ at 2.1 Å", "space_group_note": "The group is that without the spins. The cell was relaxed in a magnetic order of lower symmetry.", "note": "The lattice lengths are the unstrained crystal's, and the bare levels the strained film's.", "bare_work_function_eV": 4.78}, "fit": "6 cells of Cr(110) on 1 of As₂O₅(100), with [1-10] along [010], in 73.4 Å² and 184 atoms; the film is strained by +1.6% and −2.2% in the plane and +0.4% along its normal", "values": {"electron_barrier_eV": 0.08, "hole_barrier_eV": 3.71, "work_of_separation_J_per_m2": 4.57, "shortest_distance_across_A": 1.83, "interface_dipole_eV": -1.32}, "standard_errors": {"electron_barrier_eV": 0.2, "hole_barrier_eV": 0.2, "interface_dipole_eV": 0.2}, "definitions": {"electron_barrier_eV": "The substrate's conduction edge less the Fermi level.", "hole_barrier_eV": "The Fermi level less the substrate's valence edge.", "work_of_separation_J_per_m2": "The energy to part the interface into two relaxed slabs, with the film still strained.", "shortest_distance_across_A": "The shortest distance between an atom of the substrate and one of the film.", "interface_dipole_eV": "How far joining raises the film's levels against the substrate's, from where a common vacuum level puts them.", "standard_errors": "Rough allowances for tied endings, a field in a slab, charge in r²SCAN's bands or a semimetal's gap on the k-mesh. They aren't statistical, and leave out the method's own error."}, "search": ["the learned potential PET-MAD, with D3's dispersion, relaxed 30 placings of 3 pairs of endings, and has a work of separation of 5.93 J/m² for this one", "As₂O₅ ends, before relaxing and in one cell of its face, in O, O₂ at 0.8 Å, As₂O at 1.2 Å, O at 1.4 Å (the cut goes through a plane of As₂O₃, and leaves it partly filled, with As₂O₂)", "Cr ends, before relaxing and in one cell of its face, in Cr₂, Cr₂ at 2.1 Å", "the potential has no spin, and was given V in place of Cr", "in the search, magnetic Cr kept its bulk's structure throughout"], "other_endings": [], "bonding": "shortest distance across 1.83 Å (Cr–O, the film's atom first); contacts within 1.17 times their covalent radii and 0.7 Å of both atoms' shortest: Cr–O 24.5 per nm² at 1.83–2.09 Å, Cr–As 1.4 per nm² at 2.45 Å", "magnetism": ["bulk Cr is antiferromagnetic, with 2.7 µB on Cr, which came lowest from 3 collinear starts in VASP's r²SCAN before it was relaxed, by 293 meV for each magnetic atom; longer and non-collinear orders weren't tried, and the real crystal's may differ", "in our DFT code's spheres, which differ from VASP's, its magnetic atoms nearest the interface have 1.8 to 2.4 µB on Cr, against 3.0 µB on Cr at the bare face; inside the slab they have 2.5 µB on Cr", "Cr's cells are counted as magnetic ones, and its slab's moments needn't cancel", "with spins started as in the bulk, the joined cell has −0.2 µB, and its parts 0.0"], "moments_of_the_structures_atoms_bohr_magnetons": [0.0, 0.0, 0.0, 0.0, 0.0, 0.0, 0.0, 0.0, 0.0, -0.0, 0.0, 0.0, 0.0, 0.0, 0.0, 0.0, 0.0, 0.0, 0.0, 0.0, 0.0, 0.0, 0.0, 0.0, 0.0, 0.0, 0.0, 0.0, 0.0, 0.0, 0.0, 0.0, 0.0, 0.0, 0.0, 0.0, 0.0, 0.0, 0.0, 0.0, 0.0, 0.0, 0.0, 0.0, 0.0, 0.0, 0.0, 0.0, 0.0, 0.0, 0.0, 0.0, 0.0, 0.0, 0.0, 0.0, 0.0, 0.0, 0.0, 0.0, 0.0, 0.0, 0.0, 0.0, 0.0, 0.0, 0.0, 0.0, 0.0, 0.0, 0.0, 0.0, 0.0, 0.0, 0.0, -0.0, 0.0, 0.0, 0.0, 0.0, -0.0, 0.0, 0.0, 0.0, -0.0, 0.0, 0.0, 0.0, -0.0, 0.0, 0.0, 0.0, 0.0, 0.0, 0.0, -0.0, -0.0, -0.0, -0.0, 0.0, 0.01, -0.0, 0.0, 0.0, -0.08, -0.06, 0.04, -0.0, 0.02, 0.05, 0.02, -0.03, 3.02, -3.01, 2.52, -2.52, 2.46, -2.46, 2.43, -2.44, 2.44, -2.41, 2.45, -2.43, 3.01, -3.02, 2.52, -2.52, 2.47, -2.46, 2.44, -2.44, 2.42, -2.45, 2.19, -2.28, 3.01, -3.02, 2.52, -2.52, 2.47, -2.46, 2.45, -2.45, 2.36, -2.46, 1.98, -1.86, 3.02, -3.01, 2.52, -2.52, 2.46, -2.47, 2.42, -2.45, 2.5, -2.41, 2.1, -2.4, 3.02, -3.02, 2.52, -2.52, 2.46, -2.46, 2.44, -2.45, 2.42, -2.44, 2.03, -2.19, 3.02, -3.02, 2.52, -2.52, 2.47, -2.47, 2.45, -2.44, 2.41, -2.41, 1.83, -1.92], "structure": {"cell_A": [[8.477, 0.0, 0.0], [0.0, 8.655, 0.0], [0.0, 0.0, 44.8]], "symbols": "O O O As As O O O O As As O O O O O O As As O O O O As As O O O O O O As As O O O O As As O O O O O O As As O O O O As As O O O O O O As As O O O O As As O O O O O O As As O O O O As As O O O O O O As As O O O O As As O O O O O O As As O O O O As As O O O Cr Cr Cr Cr Cr Cr Cr Cr Cr Cr Cr Cr Cr Cr Cr Cr Cr Cr Cr Cr Cr Cr Cr Cr Cr Cr Cr Cr Cr Cr Cr Cr Cr Cr Cr Cr Cr Cr Cr Cr Cr Cr Cr Cr Cr Cr Cr Cr Cr Cr Cr Cr Cr Cr Cr Cr Cr Cr Cr Cr Cr Cr Cr Cr Cr Cr Cr Cr Cr Cr Cr Cr", "substrate_atoms": 112, "positions_from_the_learned_potential_A": [[7.46, 2.21, 6.7], [1.59, 1.24, 7.6], [4.35, 1.17, 7.65], [5.56, 5.02, 7.97], [8.32, 1.66, 7.94], [1.89, 8.5, 7.8], [8.01, 0.11, 8.66], [4.28, 3.91, 8.57], [6.88, 4.63, 9.05], [4.47, 2.19, 8.87], [1.03, 7.98, 9.3], [4.97, 6.49, 8.92], [0.09, 2.74, 9.27], [6.08, 2.09, 9.54], [2.28, 6.63, 9.55], [8.32, 6.82, 9.88], [3.3, 2.15, 10.16], [7.14, 3.34, 10.26], [3.88, 6.78, 10.17], [1.43, 0.4, 10.54], [4.11, 8.43, 10.52], [8.43, 4.38, 11.14], [5.78, 3.91, 11.31], [8.2, 6.02, 11.39], [2.97, 0.9, 11.41], [7.52, 2.02, 11.49], [4.02, 5.79, 11.53], [6.59, 6.43, 11.74], [1.92, 2.17, 12.21], [4.45, 1.44, 12.33], [0.96, 6.45, 12.43], [5.52, 5.15, 12.54], [0.28, 1.87, 12.61], [2.69, 8.3, 12.68], [0.04, 0.21, 12.89], [4.28, 4.12, 13.37], [6.92, 4.7, 13.58], [4.52, 2.46, 13.67], [1.29, 7.8, 13.7], [5.16, 6.54, 13.75], [0.18, 2.88, 13.94], [6.15, 2.18, 14.09], [2.33, 6.5, 14.49], [8.29, 7.21, 14.64], [3.31, 2.22, 14.82], [7.19, 3.48, 14.88], [3.96, 6.78, 14.9], [1.56, 0.37, 14.99], [4.2, 8.45, 15.2], [8.44, 4.53, 15.69], [5.79, 3.96, 15.9], [8.2, 6.2, 15.99], [2.95, 0.85, 16.01], [7.55, 2.11, 16.07], [4.06, 5.78, 16.26], [6.56, 6.48, 16.41], [1.91, 2.15, 16.8], [4.42, 1.45, 16.95], [0.92, 6.44, 17.14], [5.53, 5.18, 17.19], [0.28, 1.87, 17.22], [2.68, 8.29, 17.31], [0.04, 0.21, 17.52], [4.28, 4.12, 18.0], [6.92, 4.7, 18.21], [4.52, 2.46, 18.3], [1.29, 7.8, 18.33], [5.16, 6.54, 18.39], [0.18, 2.88, 18.57], [6.15, 2.18, 18.72], [2.33, 6.5, 19.12], [8.29, 7.21, 19.27], [3.31, 2.22, 19.45], [7.19, 3.48, 19.51], [3.96, 6.78, 19.54], [1.56, 0.37, 19.63], [4.2, 8.45, 19.84], [8.45, 4.52, 20.35], [5.8, 3.94, 20.58], [8.21, 6.19, 20.59], [2.94, 0.85, 20.61], [7.58, 2.1, 20.76], [4.04, 5.76, 20.89], [6.58, 6.49, 20.96], [1.92, 2.12, 21.5], [4.41, 1.44, 21.61], [0.89, 6.46, 21.79], [5.54, 5.25, 21.79], [0.3, 1.87, 21.9], [2.68, 8.28, 21.92], [0.01, 0.23, 22.36], [4.36, 4.12, 22.79], [6.96, 4.75, 22.8], [4.58, 2.43, 22.95], [1.33, 7.83, 22.98], [5.19, 6.65, 22.94], [0.23, 2.86, 23.3], [6.23, 2.16, 23.3], [2.57, 6.42, 23.66], [0.24, 6.94, 24.18], [3.76, 2.02, 24.38], [7.19, 3.52, 24.02], [4.29, 6.64, 24.4], [1.78, 0.29, 24.31], [6.09, 6.22, 26.52], [1.82, 3.12, 26.52], [7.12, 1.74, 26.52], [1.23, 5.55, 24.6], [3.36, 0.33, 25.18], [4.03, 4.6, 26.54], [8.15, 4.64, 26.53], [1.8, 6.15, 26.3], [3.42, 7.54, 38.1], [1.3, 0.33, 38.1], [1.3, 7.54, 36.0], [3.42, 0.33, 36.0], [3.42, 7.54, 33.91], [1.3, 0.33, 33.91], [1.3, 7.54, 31.82], [3.42, 0.33, 31.82], [3.42, 7.54, 29.72], [1.3, 0.33, 29.72], [1.3, 7.54, 27.63], [3.42, 0.33, 27.63], [7.66, 7.54, 38.1], [5.54, 0.33, 38.1], [5.54, 7.54, 36.0], [7.66, 0.33, 36.0], [7.66, 7.54, 33.91], [5.54, 0.33, 33.91], [5.54, 7.54, 31.82], [7.66, 0.33, 31.82], [7.66, 7.54, 29.72], [5.54, 0.33, 29.72], [5.54, 7.54, 27.63], [7.66, 0.33, 27.63], [3.42, 1.77, 38.1], [1.3, 3.21, 38.1], [1.3, 1.77, 36.0], [3.42, 3.21, 36.0], [3.42, 1.77, 33.91], [1.3, 3.21, 33.91], [1.3, 1.77, 31.82], [3.42, 3.21, 31.82], [3.42, 1.77, 29.72], [1.3, 3.21, 29.72], [1.3, 1.77, 27.63], [3.42, 3.21, 27.63], [7.66, 1.77, 38.1], [5.54, 3.21, 38.1], [5.54, 1.77, 36.0], [7.66, 3.21, 36.0], [7.66, 1.77, 33.91], [5.54, 3.21, 33.91], [5.54, 1.77, 31.82], [7.66, 3.21, 31.82], [7.66, 1.77, 29.72], [5.54, 3.21, 29.72], [5.54, 1.77, 27.63], [7.66, 3.21, 27.63], [3.42, 4.66, 38.1], [1.3, 6.1, 38.1], [1.3, 4.66, 36.0], [3.42, 6.1, 36.0], [3.42, 4.66, 33.91], [1.3, 6.1, 33.91], [1.3, 4.66, 31.82], [3.42, 6.1, 31.82], [3.42, 4.66, 29.72], [1.3, 6.1, 29.72], [1.3, 4.66, 27.63], [3.42, 6.1, 27.63], [7.66, 4.66, 38.1], [5.54, 6.1, 38.1], [5.54, 4.66, 36.0], [7.66, 6.1, 36.0], [7.66, 4.66, 33.91], [5.54, 6.1, 33.91], [5.54, 4.66, 31.82], [7.66, 6.1, 31.82], [7.66, 4.66, 29.72], [5.54, 6.1, 29.72], [5.54, 4.66, 27.63], [7.66, 6.1, 27.63]], "relaxed_positions_A": [[7.46, 2.21, 6.7], [1.59, 1.24, 7.6], [4.35, 1.17, 7.65], [5.56, 5.02, 7.97], [8.32, 1.66, 7.94], [1.89, 8.5, 7.8], [8.01, 0.11, 8.66], [4.28, 3.91, 8.57], [6.88, 4.63, 9.05], [4.47, 2.19, 8.87], [1.03, 7.98, 9.3], [4.97, 6.49, 8.92], [0.09, 2.74, 9.27], [6.08, 2.09, 9.54], [2.28, 6.63, 9.55], [8.32, 6.82, 9.88], [3.3, 2.15, 10.16], [7.14, 3.34, 10.26], [3.88, 6.78, 10.17], [1.43, 0.4, 10.54], [4.11, 8.43, 10.52], [8.43, 4.38, 11.14], [5.78, 3.91, 11.31], [8.2, 6.02, 11.39], [2.97, 0.9, 11.41], [7.52, 2.02, 11.49], [4.02, 5.79, 11.53], [6.59, 6.43, 11.74], [1.92, 2.17, 12.21], [4.45, 1.44, 12.33], [0.96, 6.45, 12.43], [5.52, 5.15, 12.54], [0.28, 1.87, 12.61], [2.69, 8.3, 12.68], [0.04, 0.21, 12.89], [4.28, 4.12, 13.37], [6.92, 4.7, 13.58], [4.52, 2.46, 13.67], [1.29, 7.8, 13.7], [5.16, 6.54, 13.75], [0.18, 2.88, 13.94], [6.15, 2.18, 14.09], [2.33, 6.5, 14.49], [8.29, 7.21, 14.64], [3.31, 2.22, 14.82], [7.19, 3.48, 14.88], [3.96, 6.78, 14.9], [1.56, 0.37, 14.99], [4.2, 8.45, 15.2], [8.44, 4.53, 15.69], [5.79, 3.96, 15.9], [8.2, 6.2, 15.99], [2.95, 0.85, 16.01], [7.55, 2.11, 16.07], [4.06, 5.78, 16.26], [6.56, 6.48, 16.41], [1.91, 2.15, 16.8], [4.42, 1.45, 16.95], [0.92, 6.44, 17.14], [5.53, 5.18, 17.19], [0.28, 1.87, 17.22], [2.68, 8.29, 17.31], [0.04, 0.21, 17.52], [4.28, 4.12, 18.0], [6.92, 4.7, 18.21], [4.52, 2.46, 18.3], [1.29, 7.8, 18.33], [5.16, 6.54, 18.39], [0.18, 2.88, 18.57], [6.15, 2.18, 18.72], [2.33, 6.5, 19.12], [8.29, 7.21, 19.27], [3.31, 2.22, 19.45], [7.19, 3.48, 19.51], [3.96, 6.78, 19.54], [1.56, 0.37, 19.63], [4.2, 8.45, 19.84], [8.45, 4.52, 20.31], [5.8, 3.94, 20.55], [8.23, 6.18, 20.6], [2.94, 0.84, 20.64], [7.59, 2.09, 20.76], [4.05, 5.74, 20.85], [6.6, 6.47, 20.93], [1.91, 2.13, 21.47], [4.4, 1.46, 21.58], [0.93, 6.43, 21.75], [5.55, 5.26, 21.79], [0.29, 1.8, 21.9], [2.69, 8.27, 21.9], [0.03, 0.16, 22.3], [4.35, 4.15, 22.72], [6.94, 4.69, 22.78], [4.52, 2.46, 22.92], [1.36, 7.76, 23.01], [5.2, 6.66, 22.88], [0.19, 2.76, 23.31], [6.14, 2.13, 23.36], [2.58, 6.48, 23.63], [0.21, 6.9, 24.16], [3.56, 2.14, 24.25], [7.17, 3.47, 24.04], [4.25, 6.72, 24.34], [1.73, 0.28, 24.32], [6.13, 6.44, 26.46], [1.9, 3.38, 26.46], [6.89, 1.97, 26.4], [1.12, 5.5, 24.77], [3.32, 0.47, 25.12], [4.09, 4.83, 26.42], [8.3, 5.03, 26.27], [1.9, 6.35, 26.24], [3.4, 7.78, 37.98], [1.28, 0.57, 37.98], [1.28, 7.78, 35.89], [3.4, 0.57, 35.89], [3.4, 7.78, 33.8], [1.28, 0.57, 33.8], [1.28, 7.78, 31.72], [3.4, 0.57, 31.72], [3.39, 7.78, 29.63], [1.27, 0.55, 29.64], [1.21, 7.77, 27.54], [3.37, 0.59, 27.57], [7.64, 7.78, 37.98], [5.52, 0.57, 37.98], [5.52, 7.78, 35.89], [7.64, 0.57, 35.89], [7.64, 7.78, 33.8], [5.52, 0.57, 33.8], [5.52, 7.78, 31.72], [7.63, 0.57, 31.71], [7.64, 7.8, 29.62], [5.5, 0.58, 29.63], [5.44, 7.78, 27.55], [7.68, 0.68, 27.55], [3.4, 2.01, 37.98], [1.28, 3.45, 37.98], [1.28, 2.01, 35.89], [3.4, 3.45, 35.89], [3.4, 2.01, 33.8], [1.28, 3.45, 33.8], [1.28, 2.01, 31.72], [3.4, 3.45, 31.71], [3.38, 2.0, 29.64], [1.28, 3.43, 29.65], [1.32, 2.02, 27.54], [3.45, 3.48, 27.54], [7.64, 2.01, 37.98], [5.52, 3.45, 37.98], [5.52, 2.01, 35.89], [7.64, 3.45, 35.89], [7.64, 2.01, 33.8], [5.52, 3.45, 33.8], [5.52, 2.01, 31.71], [7.63, 3.45, 31.71], [7.65, 2.01, 29.63], [5.52, 3.44, 29.62], [5.4, 1.99, 27.58], [7.48, 3.55, 27.43], [3.4, 4.89, 37.98], [1.28, 6.34, 37.98], [1.28, 4.89, 35.89], [3.4, 6.34, 35.89], [3.4, 4.89, 33.8], [1.28, 6.34, 33.8], [1.28, 4.9, 31.71], [3.39, 6.34, 31.71], [3.39, 4.88, 29.62], [1.27, 6.35, 29.64], [1.23, 4.88, 27.57], [3.38, 6.29, 27.51], [7.64, 4.89, 37.98], [5.52, 6.34, 37.98], [5.52, 4.89, 35.89], [7.64, 6.34, 35.89], [7.64, 4.89, 33.8], [5.52, 6.34, 33.8], [5.51, 4.9, 31.7], [7.63, 6.34, 31.71], [7.64, 4.91, 29.63], [5.5, 6.36, 29.64], [5.53, 4.96, 27.56], [7.62, 6.33, 27.59]], "largest_force_eV_per_A": 0.217}, "notes_on_the_results": {"warnings": ["As₂O₅'s bare levels, and so the dipole, are those of its partly filled plane, and may be far from a real surface's. So may the line-up, where the crystals hardly bond.", "The Fermi level has reached r²SCAN's own conduction band, whose carriers hold it back, so the barriers are less sure. The edges are read just behind the relaxed atoms.", "The joined cell has rearranged, moving an atom of O in As₂O₅ by 3.4 Å, and another search could end elsewhere.", "The crystals have begun to react or mix, and the values include that. These atoms have lost at least half of their shortest bonds to their own crystal, and are bonded to the other: 4 O of As₂O₅ (from As to Cr)."]}, "run_times": ["structure search with the learned potential PET-MAD and D3 (184 atoms): 1,459 s on 16 vCPUs (AMD EPYC).", "r²SCAN+rVV10 potentials and edges of a bulk crystal in our DFT code (28 atoms): 23 s on 16 vCPUs (Intel Xeon).", "HSE06 band edges of a bulk crystal in our DFT code (28 atoms): 14 s on 60 vCPUs (AMD EPYC).", "r²SCAN+rVV10 relaxation of a slab in our DFT code, 4 runs (72 to 184 atoms): 23 to 4,131 s each on 16 vCPUs (Intel Xeon).", "r²SCAN+rVV10 single point of a slab in our DFT code (184 atoms): 597 s on 60 vCPUs (Intel Xeon).", "r²SCAN+rVV10 single point of a slab in our DFT code, 2 runs (72 to 112 atoms): 82 to 119 s each on 16 vCPUs (Intel Xeon)."]}